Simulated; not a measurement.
{"formula": "Bi2Se3", "space_group": "P-3m1", "property": "one free layer's structure and bands, and the energy to peel it off the crystal", "method": {"name": "r²SCAN+rVV10, with HSE06 for the gap that is marked so", "program": "dft", "known_error": "In our tests its exfoliation energies lay within the wide scatter of measurements for three crystals and 35% under the one measurement for a fourth, the gaps of 11 monolayers were on average a fifth narrower than tunnelling spectra give on a substrate (which itself narrows them), and the ionisation energies of three dichalcogenides were within 0.15 eV of the usual values on a substrate, so that with the narrow gaps their affinities came out 0.4 to 0.6 eV too large, while wide-gap BN's ionisation energy was 1.5 eV too small. Those tests were all without HSE06."}, "notes": ["Here k is in the reciprocal vectors of the layer's cell.", "The layer's other figures leave out spin–orbit coupling.", "The shortest contact between the crystal's layers is Se–Se.", "The layer was relaxed with about 14 Å of vacuum between its images, keeping its symmetry, and wasn't tested for distortions or unstable vibrations. Its cell is converged to about 0.3% by its stress, with any steps made between relaxations in fixed cells.", "The space group and the ground state are the bulk crystal's, as are the sizes of the errors in the later notes, though their warnings about the method hold for the layer too.", "The remaining notes are on the crystal's structure and ground state.", "The ground state's two gaps alone don't show whether spin–orbit coupling has inverted the bands.", "Without spin–orbit coupling, the gap in r²SCAN+rVV10 of a compound of Pb, Bi or Po can be far wider than the real one, as it is in PbTe and Bi₂Te₃.", "With spin–orbit coupling a gap in r²SCAN+rVV10 is usually too narrow, unless the bands are inverted, so it needn't be nearer the real one than the gap without."], "caution": "Some of these results are doubtful; see the notes after them.", "structure": {"free_layer": {"layer_group_in_its_standard_setting": "p-3m1", "cell": {"a": 4.13, "b": 4.13, "gamma": 120.0}, "columns": ["element", "x", "y", "height_Å"], "atoms": [["Bi", 0.3333, 0.6667, -1.943], ["Bi", 0.6667, 0.3333, 1.943], ["Se", 0.6667, 0.3333, -3.5], ["Se", 0.0, 0.0, 0.0], ["Se", 0.3333, 0.6667, 3.5]], "relaxed_in": "r²SCAN+rVV10"}, "bulk_crystal": {"cell": {"a": 4.137, "c": 9.974}, "sites": [["Bi", "2d", "1/3", "2/3", 0.1941], ["Se", "1a", 0, 0, 0], ["Se", "2d", "1/3", "2/3", 0.65]], "relaxed_in": "r²SCAN+rVV10", "starting_structure": "a calculated one from the Alexandria database"}}, "values": {"exfoliation_energy_meV_per_Å2": 17.0, "exfoliation_energy_meV_per_atom": 50, "exfoliation_energy_from_a_better_stacking_meV_per_Å2": 18.5, "layer_band_gap_eV": 1.21, "layer_gap_is_direct": false, "layer_least_direct_gap_eV": 1.56, "layer_valence_top_at": "a point near k = (0.19, 0.05)", "layer_conduction_bottom_at": "Γ", "layer_band_gap_hse06_eV": 1.44, "layer_band_gap_with_spin_orbit_eV": 0.6, "layer_ionisation_energy_eV": 6.2, "layer_electron_affinity_eV": 5.0, "layer_magnetic_order": "none", "layer_thickness_between_outermost_nuclei_Å": 7.0, "layer_strain_when_freed_percent": -0.2, "layer_spacing_in_the_crystal_Å": 9.97, "shortest_contact_between_layers_Å": 3.83}, "ground_state": {"method": "r²SCAN+rVV10", "program": "dft", "energy_above_hull_meV_per_atom": 0, "magnetic_order": "none"}, "notes_on_the_results": {"notes": ["By an estimate from runs of rigid layers, the crystal would gain 1.5 meV/Å² by sliding its layers to another stacking.", "Where the edges lie is less sure than the gap, since other valleys may come close.", "In HSE06, by the DFT code, at the same positions and without spin–orbit coupling, the layer's gap is 1.44 eV, indirect by 0.34 eV. The crystal's gap in HSE06 is 0.94 eV.", "In the DFT code's r²SCAN+rVV10, the layer's gap is 0.60 eV with spin–orbit coupling and 1.21 eV without.", "The remaining notes are on the crystal's structure and ground state.", "The crystal's relaxation began in space group C2/m with 5 atoms in the primitive cell, and ended within 0.03 Å of the higher symmetry of space group P-3m1."]}, "run_times": {"this_property": ["r²SCAN+rVV10 single point, 8 runs (5 atoms): from 5 s (25 k-points, cell with vacuum) to 18 s (256 k-points) on 4 vCPUs (AMD EPYC), summing to 96 s.", "r²SCAN+rVV10 relaxation in a fixed cell, 3 runs (5 atoms, 64 k-points, cell with vacuum): from 8 s (4 steps) to 11 s (5 steps) on 4 vCPUs (AMD EPYC), summing to 29 s.", "r²SCAN+rVV10 single point with band energies, 7 runs (5 atoms, 36 k-points, cell with vacuum): from 9 s (bands at 34 k-points) to 15 s (bands at 33 k-points) on 4 vCPUs (AMD EPYC), summing to 78 s.", "HSE06 single point with band energies, 2 runs (5 atoms): 24 s (144 k-points, bands at 6 k-points) and 29 s (98 k-points, bands at 1 k-point, cell with vacuum) on 16 vCPUs (AMD EPYC).", "r²SCAN+rVV10+SOC single point with band energies (5 atoms, 25 k-points, bands at 11 k-points, cell with vacuum): 14 s on 4 vCPUs (AMD EPYC).", "r²SCAN+rVV10+SOC single point with band energies (5 atoms, 25 k-points, with a search for the band edges over many further k-points, cell with vacuum): 6 s on 16 vCPUs (AMD EPYC).", "Together these used 30 vCPU-minutes."]}}